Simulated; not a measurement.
{"formula": "Sr2Al3Si", "space_group": "R-3m", "property": "relaxed structure and formation energy", "method": {"name": "r²SCAN", "program": "dft", "known_error": "On alloys and other crystals with few anions or none in our tests, it missed measured formation enthalpies by 0.05 eV per atom and volumes by 1.5% on average. Its competing phases and elements may have used any of our builds. Put on one zero, their energies agreed within 0.13 meV per atom in nine of ten, but about one magnetic run in fifty ended in another state."}, "notes": ["A learned potential took the relaxation's first steps, and DFT finished it. No distortion of lower symmetry was looked for, except any that an order of spins or orbitals brings, so the crystal may be unstable against one.", "The hull is built from a list of measured and predicted phases of these elements, in the same method. Most of those were relaxed by a learned potential and then loosely by DFT, which in a few left the potential's cell as it was.", "The states at the Fermi level are averaged over about 0.1 eV.", "The formation energy is relative to fcc Sr (ferromagnetic in r²SCAN, unlike the real metal; the moments lower that metal by about 8 meV per Sr atom), fcc Al and diamond Si."], "structure": {"cell": {"a": 5.666, "c": 14.505}, "sites": [["Sr", "6c", 0, 0, 0.3735], ["Al", "9d", 0.5, 0, 0.5], ["Si", "3a", 0, 0, 0]], "relaxed_in": "r²SCAN", "before_relaxation": {"source": "a guess, made by putting other elements into a known structure and scaling its cell", "space_group": "R-3m", "cell": {"a": 5.669, "c": 14.463}, "sites": [["Sr", "6c", 0, 0, 0.3745], ["Al", "9d", 0.5, 0, 0.5], ["Si", "3a", 0, 0, 0]]}}, "values": {"formation_energy_eV_per_atom": -0.293, "energy_above_hull_meV_per_atom": 97, "cohesive_energy_eV_per_atom": 3.47, "band_gap_eV": 0.0, "states_at_fermi_level_per_eV_per_atom": 0.42, "unenhanced_sommerfeld_coefficient_mJ_per_K2_per_mol_of_atoms": 0.98, "density_g_per_cm3": 3.51, "volume_Å3_per_atom": 22.41, "magnetic_order": "none", "dimensions_of_bonding": 3, "is_polar": false, "nearest_neighbours_Å": {"Al–Al": 2.83, "Al–Si": 2.92, "Sr–Si": 3.32}, "neighbours": {"Sr": "3 Si at 3.32 Å, 9 Al (6 at 3.38 and 3 at 3.42 Å) and 4 Sr (3 at 3.47 and 1 at 3.67 Å)", "Al": "4 Al at 2.83 Å, 2 Si at 2.92 Å and 6 Sr (4 at 3.38 and 2 at 3.42 Å) [icosahedron]", "Si": "6 Al at 2.92 Å and 6 Sr at 3.32 Å [icosahedron]"}, "lowest_mixture_of_other_formulas": [{"formula": "Sr3Al2Si2", "space_group": "Immm", "share_of_atoms": 0.583, "formation_energy_eV_per_atom": -0.483, "structure_is_from": "the Materials Project"}, {"formula": "SrAl4", "space_group": "I4/mmm", "share_of_atoms": 0.417, "formation_energy_eV_per_atom": -0.26, "structure_is_from": "the Materials Project"}], "energy_above_that_mixture_meV_per_atom": 97}, "notes_on_the_results": {"notes": ["Another structure of this formula, one from Alexandria in space group Pmm2, lies 83 meV per atom below the crystal. That structure has a formation energy of −0.377 eV per atom and 26.6 Å³ per atom, and is listed with 6 atoms in its primitive cell. On its own mesh of k-points, that structure's gap is zero in r²SCAN.", "No moments survive from a start with parallel spins."]}, "run_times": {"relaxation_and_ground_state": ["The learned potential PET-MAD, first guess at the structure, which DFT may not use (6 atoms): 11 s on 4 vCPUs (Intel Xeon).", "r²SCAN single point, 4 runs (6 atoms): from 4 s (6×6×6 k-mesh, light settings) to 7 s (6×6×6 k-mesh, spin-polarised, light settings) on 4 vCPUs (AMD EPYC), summing to 23 s.", "r²SCAN relaxation (6 atoms, 7×7×7 k-mesh, 5 steps): 10 s on 4 vCPUs (AMD EPYC).", "r²SCAN relaxation (6 atoms, 9×9×9 k-mesh, 4 steps): 6 s on 16 vCPUs (AMD EPYC).", "r²SCAN single point with band energies (6 atoms, 7×7×7 k-mesh, bands at 189 k-points): 6 s on 4 vCPUs (AMD EPYC).", "Together these used 4.9 vCPU-minutes."]}}